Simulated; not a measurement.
{"formula": "Hg3Se2Cl2", "space_group": "I2_13", "property": "orbital make-up of the electronic states", "method": {"name": "r²SCAN+rVV10, with Löwdin's projections of the states", "program": "our DFT code", "known_error": "In our tests on 61 crystals, our DFT code and VASP agreed within 0.05 eV on a centre and 1 point on a share nine times in ten, but another choice of orbitals often changes a share by 10 to 60% of itself, and typically moves a centre by 0.1 eV, or by 0.3 for an early metal's d and 0.7 for a metal's p."}, "notes": ["Our DFT code projects the states on free atoms' orbitals, made orthogonal by Löwdin's method, and our own script averages over energy, so counts and shares are approximate.", "A shell's centre is the mean energy of the middle 80% of its filled states, over all its element's atoms, and its marks are the means around their 10% and 90% points. Its count includes its share of the bonds, so a formally empty shell has one too.", "Energies are from the valence-band top, and states are counted down to −17 eV. A shell may have gaps between its marks, so its centre is a mean and needn't be a level. Weight in a distant band can pull a mark far out, and the centre too.", "The shares of the highest filled and the lowest empty state are means over any states that are degenerate with them. Those within 0.3 eV can differ, since a flatter band nearby can outweigh that state.", "These states are calculated without spin–orbit coupling, which would split Hg 5d and Se 4p.", "The remaining notes are on the crystal's structure and ground state.", "The gap in r²SCAN+rVV10 is typically 20 to 30% too narrow, by our tests."], "caution": "Some of these results are doubtful; see the notes after them.", "structure": {"cell": {"a": 9.058}, "sites": [["Hg", "12b", 0.3084, 0, 0.25], ["Se", "8a", 0.2768, 0.2768, 0.2768], ["Cl", "8a", 0.0189, 0.0189, 0.0189]], "relaxed_in": "r²SCAN+rVV10", "starting_structure": "a measured one from the Crystallography Open Database"}, "values": {"filled_shells": {"Hg 5d": {"electrons_per_atom": 9.9, "centre_eV": -5.57, "lower_mark_eV": -6.3, "upper_mark_eV": -4.6}, "Se 4p": {"electrons_per_atom": 4.7, "centre_eV": -1.91, "lower_mark_eV": null, "upper_mark_eV": -0.4}, "Cl 3p": {"electrons_per_atom": 5.7, "centre_eV": -1.51, "lower_mark_eV": -3.9, "upper_mark_eV": -0.3}}, "shares_within_0.3_eV_of_the_valence_band_top_percent": {"Cl 3p": 55, "Se 4p": 28, "Hg 5d": 9, "the rest": 8}, "shares_within_0.3_eV_of_the_conduction_band_bottom_percent": {"Se 4p": 37, "Hg 5d": 5, "Cl 3p": 3, "the rest": 55}, "shares_of_the_highest_filled_state_percent": {"Cl 3p": 56, "Se 4p": 28, "Hg 5d": 9, "the rest": 8}, "shares_of_the_lowest_empty_state_percent": {"Se 4p": 37, "Hg 5d": 6, "Cl 3p": 2, "the rest": 55}}, "ground_state": {"method": "r²SCAN+rVV10", "program": "our DFT code", "energy_above_hull_meV_per_atom": 0, "magnetic_order": "none"}, "notes_on_the_results": {"notes": ["Part of Se 4p lies far down, among the s bands, which pull its lower mark down to −5.6 eV, so that isn't given as a value.", "The rest of the states lies in shells that aren't named, such as most elements' outer s, or in no orbital, as between the atoms. At the conduction-band bottom it is so large that the named shells are a poor description. Most metals' empty p shells aren't projected on, so their neighbours' counts and shares take in part of that weight."]}, "run_times": {"this_property": ["Our DFT code, r²SCAN+rVV10 single point with density of states (14 atoms, 4×4×4 k-mesh, 9×9×9 k-mesh for the density of states): 24 s on 16 vCPUs (AMD EPYC)."]}}